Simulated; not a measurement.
{"material": "amorphous SiO₂/largely crystalline HfO₂ with an oxide layer of 50% La and 50% Th", "family": "dipole layers between amorphous silica and largely crystalline hafnia", "design": {"dopant": "Th", "codopant": "La", "share": 50}, "added_cations_1e14_per_cm2": {"La": 3.63, "Th": 3.63}, "method": "Learned potentials made this structure. NEP89 quenched the two films, and PET-MAD relaxed them, and then, with every mass set to 25 u, melted the middle of the stack at 5000 K, held it at 3200 K for 4.5 ps, cooled it to 1400 K in 9 ps and then to 100 K, and relaxed it. r²SCAN at 500 eV (PAW, Γ point, dipole correction) then relaxed it for up to 12 steps, towards 0.12 eV/Å. Atoms tagged 0 stayed where the potentials put them, and those tagged 2 moved as one body. The undoped stacks' and crystalline oxides' values were calculated beforehand in the DFT code, with the same PAW files. A threshold shift is the vacuum step of a blank, which is the same stack with a layer of HfO₂, less this stack's.", "check_against_measurements": "This method missed its check: for six elements, differences between mean shifts were 0.32 V off, where 0.25 was allowed and predicting no change gives 0.44. That supports a large change's direction, and not its size. The other quantities are unchecked. No measured shift was compared for Th.", "limits": "There is no silicon channel, gate metal or fixed charge, and the layer was put at the interface by hand. The potentials have no explicit long-range electrostatics. PET-MAD's energies favour large dipoles more than r²SCAN's do, so it probably exaggerates differences between layers. The slab's free faces can set its gap. The melt's height is fixed by an assumed volume for each oxide, which the added thickness mostly repeats.", "note": "This is one small glass. Its step scatters from glass to glass by 0.6 to 1.2 V, depending on the layer, so only the mean of many is a prediction. A state's shares are as the DFT code divides it among the atoms, and another division would give other shares.", "zero_of_the_shifts": "The blank only adds HfO₂ to HfO₂, which should shift nothing, yet its vacuum step lies 0.26 ± 0.05 V from that of the stack with no layer, for an unknown cause. So the zero of these shifts is unsure by about that much, and those from the blank were mostly more negative than the measured ones.", "threshold_shift_of_all_cells_V": {"mean": -0.472, "standard_error": 0.069, "cells": 128, "mean_from_the_stack_with_no_layer": -0.207}, "r2SCAN": {"vacuum_step_hafnia_less_silica_eV": -1.274, "slab_gap_eV": 4.153, "highest_filled_state_shares": {"O": 0.91, "Si": 0.01, "Hf": 0.01, "La": 0.03, "Th": 0.05}, "lowest_empty_state_shares": {"O": 0.39, "Si": 0.0, "Hf": 0.61, "La": 0.0, "Th": 0.0}, "threshold_shift_V": -0.403, "largest_force_left_eV_per_angstrom": 0.118, "dopants": {"La": {"effective_coordination_number": 4.75, "oxygen_bond_angstrom": 2.387, "share_of_its_oxygens_on_Si": 0.26, "share_of_its_oxygens_on_Hf": 0.58}, "Th": {"effective_coordination_number": 5.51, "oxygen_bond_angstrom": 2.322, "share_of_its_oxygens_on_Si": 0.32, "share_of_its_oxygens_on_Hf": 0.47}}, "Si_O_Si_bridges": 43, "oxygens_on_one_Si": 10, "O_O_bonds": 0}, "structure_from_the_learned_potentials": {"cell_angstrom": [10.5, 10.5, 29.0], "elements": "O O O O Si O O Si Si Si O O Si O O O O Si Si O O O O O Si Si O Si O O O O O Si Si Si O Si Si Si Si O O O O O O Si O O O O O O O O O O Si Si Si O O Si O O Si O O O Si O O O Hf O O Hf O O O Hf O O Hf O Hf Hf O O O O Hf Hf Hf O O O Hf Hf O O O O O O O Hf Hf Hf Hf O O Hf Hf O O O O Hf O O Hf Hf O Hf O Hf O O O Hf O O O O O O Hf O O O O O O O O O O La La O O O O Th O Th Th Th La O La O O O", "tags": "0100101111100111011011101001101010000000011100100110101000010000011011102121121212222122211211122112222222111111122211111211211212121212222212111111111111111111111111", "positions_angstrom": [[6.782, 2.084, 7.326], [9.735, 8.408, 10.252], [2.41, 1.189, 8.123], [6.141, 0.869, 5.086], [1.734, 5.096, 11.901], [6.708, 7.78, 6.355], [3.831, 7.548, 12.02], [9.752, 9.782, 11.123], [10.307, 5.078, 9.615], [7.094, 8.873, 12.058], [1.421, 1.512, 10.453], [4.824, 8.987, 5.207], [7.979, 6.825, 6.773], [4.971, 1.94, 11.829], [4.664, 6.03, 9.903], [1.06, 5.668, 10.518], [10.348, 5.186, 8.008], [2.374, 0.494, 9.605], [8.542, 7.456, 9.738], [9.706, 1.882, 7.729], [3.667, 0.189, 10.506], [7.044, 8.089, 13.456], [8.97, 5.908, 10.131], [5.014, 4.557, 7.523], [4.564, 0.362, 11.854], [10.426, 5.354, 6.393], [1.465, 5.712, 5.941], [0.41, 2.553, 11.185], [1.986, 9.442, 9.233], [2.702, 5.34, 8.218], [10.137, 3.546, 10.107], [10.083, 3.88, 5.836], [9.796, 2.057, 12.209], [9.359, 0.531, 8.563], [7.016, 2.098, 5.713], [4.957, 0.007, 5.814], [5.346, 5.989, 5.265], [6.513, 0.741, 8.183], [1.21, 9.049, 7.846], [5.143, 7.518, 5.874], [9.977, 2.309, 6.182], [7.277, 7.888, 10.698], [0.612, 9.774, 11.941], [1.323, 3.567, 12.089], [9.336, 6.486, 5.897], [7.905, 10.429, 8.202], [5.979, 1.301, 9.583], [2.366, 6.455, 7.092], [0.948, 1.643, 5.847], [5.838, 9.858, 11.815], [6.752, 3.573, 10.725], [7.331, 5.355, 6.962], [1.36, 6.106, 13.165], [8.602, 1.874, 5.373], [4.258, 3.468, 9.674], [1.222, 7.476, 7.637], [6.362, 3.542, 5.313], [3.753, 7.246, 6.738], [2.174, 0.802, 6.527], [4.515, 6.154, 11.542], [5.979, 4.816, 6.243], [10.334, 9.829, 8.122], [5.356, 10.391, 7.412], [4.13, 4.898, 8.84], [1.809, 9.721, 6.499], [3.344, 5.045, 11.956], [5.507, 2.647, 10.422], [3.577, 0.885, 5.707], [9.492, 0.582, 10.154], [5.711, 5.652, 12.522], [0.341, 5.882, 14.553], [8.545, 7.534, 8.092], [7.488, 5.554, 22.087], [1.676, 4.282, 18.886], [2.236, 6.673, 22.384], [2.268, 6.827, 20.241], [5.755, 9.354, 20.127], [9.238, 1.422, 22.385], [3.922, 4.748, 17.169], [7.486, 8.08, 21.895], [6.408, 4.675, 16.062], [3.986, 4.09, 23.484], [3.978, 2.833, 21.901], [5.737, 8.046, 23.847], [2.236, 1.424, 22.385], [9.2, 4.068, 19.538], [5.739, 6.672, 22.379], [3.986, 9.339, 23.482], [2.239, 5.239, 23.914], [3.976, 1.517, 18.185], [6.167, 4.299, 19.004], [0.484, 8.08, 21.898], [7.372, 8.081, 19.699], [0.729, 8.846, 16.288], [2.21, 0.343, 18.731], [5.74, 5.238, 23.907], [0.485, 2.83, 21.903], [0.581, 1.669, 18.18], [5.734, 0.289, 18.719], [5.738, 1.422, 22.384], [9.238, 2.795, 23.855], [2.234, 8.046, 23.853], [5.737, 10.486, 23.91], [2.238, 10.488, 23.911], [3.986, 0.307, 22.092], [7.486, 2.83, 21.9], [5.609, 9.928, 16.62], [2.151, 5.621, 17.515], [7.546, 2.993, 19.752], [0.336, 2.949, 19.726], [3.99, 8.107, 19.883], [5.8, 1.707, 20.254], [0.882, 2.219, 14.725], [0.487, 9.335, 23.482], [7.488, 9.334, 23.48], [9.238, 10.485, 23.912], [2.355, 10.088, 16.764], [3.61, 10.486, 13.141], [8.979, 1.788, 16.341], [9.225, 0.626, 17.95], [9.267, 7.37, 20.147], [7.488, 0.305, 22.093], [4.042, 8.586, 16.649], [5.787, 5.753, 17.604], [9.236, 8.043, 23.85], [0.661, 8.057, 19.732], [2.148, 1.772, 20.251], [7.489, 4.088, 23.48], [0.282, 9.671, 18.465], [9.236, 5.237, 23.909], [7.227, 1.759, 18.125], [0.488, 4.087, 23.487], [2.201, 9.384, 20.137], [5.736, 2.798, 23.852], [7.16, 7.211, 17.879], [0.488, 0.304, 22.092], [0.489, 5.552, 22.094], [2.236, 2.797, 23.857], [9.239, 6.671, 22.38], [3.978, 8.082, 21.898], [9.195, 1.535, 20.088], [3.986, 5.556, 22.092], [7.731, 9.794, 18.606], [3.991, 9.57, 18.496], [7.777, 2.774, 13.98], [4.646, 2.837, 14.876], [9.388, 9.686, 16.32], [1.006, 9.979, 14.568], [5.68, 6.838, 20.199], [3.965, 3.344, 19.543], [4.551, 5.074, 14.596], [3.894, 7.061, 18.042], [2.689, 7.979, 15.283], [1.359, 5.255, 15.715], [9.587, 5.101, 13.997], [2.158, 8.625, 13.097], [1.083, 7.336, 17.789], [9.618, 1.076, 14.235], [7.342, 8.667, 15.615], [6.705, 2.26, 15.734], [7.96, 4.407, 12.423], [5.362, 7.22, 15.866], [2.755, 1.391, 15.084], [7.368, 0.185, 14.792], [8.484, 9.778, 12.147], [10.491, 7.415, 15.003]]}, "structure_after_r2SCAN": {"cell_angstrom": [10.5, 10.5, 29.0], "elements": "O O O O Si O O Si Si Si O O Si O O O O Si Si O O O O O Si Si O Si O O O O O Si Si Si O Si Si Si Si O O O O O O Si O O O O O O O O O O Si Si Si O O Si O O Si O O O Si O O O Hf O O Hf O O O Hf O O Hf O Hf Hf O O O O Hf Hf Hf O O O Hf Hf O O O O O O O Hf Hf Hf Hf O O Hf Hf O O O O Hf O O Hf Hf O Hf O Hf O O O Hf O O O O O O Hf O O O O O O O O O O La La O O O O Th O Th Th Th La O La O O O", "tags": "0100101111100111011011101001101010000000011100100110101000010000011011102121121212222122211211122112222222111111122211111211211212121212222212111111111111111111111111", "positions_angstrom": [[6.782, 2.084, 7.326], [9.725, 8.405, 10.243], [2.41, 1.189, 8.123], [6.141, 0.869, 5.086], [1.736, 5.154, 11.821], [6.708, 7.78, 6.355], [3.899, 7.61, 11.944], [9.736, 9.792, 11.088], [10.276, 5.11, 9.602], [7.072, 8.912, 12.016], [1.391, 1.549, 10.412], [4.824, 8.987, 5.207], [7.979, 6.825, 6.773], [4.988, 1.998, 11.793], [4.711, 6.058, 9.834], [1.031, 5.729, 10.465], [10.348, 5.186, 8.008], [2.355, 0.508, 9.607], [8.518, 7.473, 9.728], [9.706, 1.882, 7.729], [3.615, 0.208, 10.554], [6.977, 8.1, 13.388], [8.934, 5.925, 10.121], [5.014, 4.557, 7.523], [4.575, 0.425, 11.851], [10.426, 5.354, 6.393], [1.465, 5.712, 5.941], [0.408, 2.606, 11.153], [1.998, 9.448, 9.222], [2.702, 5.34, 8.218], [10.122, 3.583, 10.082], [10.083, 3.88, 5.836], [9.774, 2.128, 12.152], [9.359, 0.531, 8.563], [7.016, 2.098, 5.713], [4.957, 0.007, 5.814], [5.346, 5.989, 5.265], [6.513, 0.741, 8.183], [1.21, 9.049, 7.846], [5.143, 7.518, 5.874], [9.977, 2.309, 6.182], [7.245, 7.944, 10.648], [0.631, 9.845, 11.822], [1.352, 3.62, 12.023], [9.336, 6.486, 5.897], [7.905, 10.429, 8.202], [5.927, 1.29, 9.562], [2.366, 6.455, 7.092], [0.948, 1.643, 5.847], [5.858, 9.939, 11.767], [6.735, 3.618, 10.528], [7.331, 5.355, 6.962], [1.389, 6.177, 13.076], [8.602, 1.874, 5.373], [4.204, 3.467, 9.658], [1.222, 7.476, 7.637], [6.362, 3.542, 5.313], [3.753, 7.246, 6.738], [2.174, 0.802, 6.527], [4.545, 6.208, 11.464], [5.979, 4.816, 6.243], [10.334, 9.829, 8.122], [5.356, 10.391, 7.412], [4.13, 4.898, 8.84], [1.809, 9.721, 6.499], [3.342, 5.121, 11.844], [5.488, 2.667, 10.359], [3.577, 0.885, 5.707], [9.443, 0.594, 10.148], [5.708, 5.649, 12.447], [0.307, 5.917, 14.396], [8.545, 7.534, 8.092], [7.304, 5.556, 21.89], [1.506, 4.279, 18.728], [2.052, 6.675, 22.187], [2.09, 6.817, 20.041], [5.598, 9.354, 19.95], [9.054, 1.423, 22.188], [3.779, 4.753, 17.084], [7.302, 8.082, 21.698], [6.274, 4.708, 15.914], [3.802, 4.091, 23.287], [3.794, 2.834, 21.704], [5.552, 8.047, 23.65], [2.052, 1.426, 22.188], [9.023, 4.044, 19.31], [5.554, 6.673, 22.182], [3.801, 9.34, 23.285], [2.055, 5.241, 23.717], [3.78, 1.517, 17.95], [6.013, 4.292, 18.831], [0.299, 8.081, 21.701], [7.2, 8.077, 19.507], [0.569, 8.854, 16.096], [2.017, 0.328, 18.582], [5.555, 5.239, 23.71], [0.3, 2.832, 21.706], [0.42, 1.664, 18.014], [5.562, 0.281, 18.54], [5.553, 1.424, 22.187], [9.053, 2.796, 23.658], [2.05, 8.048, 23.656], [5.552, 10.488, 23.713], [2.053, 10.49, 23.714], [3.802, 0.309, 21.894], [7.302, 2.832, 21.702], [5.399, 9.968, 16.448], [2.011, 5.651, 17.404], [7.372, 2.99, 19.567], [0.17, 2.957, 19.534], [3.811, 8.106, 19.7], [5.61, 1.701, 20.061], [0.83, 2.263, 14.676], [0.302, 9.337, 23.285], [7.303, 9.336, 23.283], [9.053, 10.486, 23.715], [2.19, 10.051, 16.64], [3.658, 10.539, 13.158], [8.843, 1.855, 16.234], [9.056, 0.646, 17.8], [9.084, 7.365, 19.965], [7.303, 0.307, 21.896], [3.867, 8.611, 16.496], [5.634, 5.756, 17.448], [9.052, 8.045, 23.653], [0.475, 8.058, 19.54], [1.976, 1.768, 20.071], [7.304, 4.09, 23.283], [0.085, 9.685, 18.341], [9.051, 5.239, 23.712], [7.047, 1.747, 17.952], [0.303, 4.088, 23.29], [2.026, 9.37, 19.97], [5.551, 2.799, 23.655], [7.022, 7.208, 17.7], [0.303, 0.305, 21.895], [0.304, 5.554, 21.896], [2.051, 2.798, 23.66], [9.054, 6.673, 22.183], [3.794, 8.084, 21.7], [9.014, 1.528, 19.908], [3.802, 5.558, 21.895], [7.541, 9.772, 18.369], [3.823, 9.588, 18.356], [7.722, 2.798, 13.88], [4.503, 2.925, 14.74], [9.266, 9.74, 16.148], [0.906, 10.01, 14.42], [5.508, 6.838, 19.996], [3.794, 3.325, 19.325], [4.383, 5.151, 14.448], [3.702, 7.081, 17.867], [2.571, 8.002, 15.098], [1.304, 5.306, 15.571], [9.615, 5.106, 13.765], [2.169, 8.709, 12.964], [0.917, 7.36, 17.61], [9.54, 1.139, 14.167], [7.18, 8.736, 15.534], [6.563, 2.321, 15.592], [7.93, 4.377, 12.285], [5.202, 7.247, 15.73], [2.684, 1.436, 15.075], [7.24, 0.24, 14.703], [8.493, 9.768, 12.14], [10.365, 7.418, 14.851]]}, "run_times": ["melt and quench of 2 cells with the learned potential PET-MAD, 64 runs (166 atoms): 2,621 to 6,286 s each on 4 vCPUs (AMD EPYC, Intel Xeon).", "r²SCAN relaxation, 128 runs (166 atoms): 142 to 2,035 s each on 16 vCPUs (AMD EPYC, Intel Xeon).", "HSE06 single point, 4 runs (166 atoms): 445 to 639 s each on 16 vCPUs (AMD EPYC)."]}